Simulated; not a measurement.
{"material": "amorphous Al₂Hf₂O₇ on monolayer MoTe₂", "family": "amorphous insulators on monolayer channels", "design": {"channel": "MoTe2", "host": "Al", "guest": "Hf", "share": 0.5, "nitrogen": 0}, "what": "one periodic stack of amorphous Al₂Hf₂O₇ and monolayer MoTe₂, with two interfaces", "formula": "Al28Hf28Mo12H8O102Te24", "method": "A stack is periodic, with one perfect trigonal prismatic sheet of 12 formula units between the two faces of a film of the insulator. The film was melted and quenched alone by the learned potential PET-MAD, with every mass set to 25 u, and four hydrogens on each face, which extra anions balance (two H₂O in an oxide). Restraints kept it within 21 Å, the anions apart, and each hydrogen on an anion near its face. That potential, with D3's dispersion, laid the sheet on the film and set the stack's height. Then r²SCAN+rVV10 relaxed its atoms for up to about eight steps at Γ, and r²SCAN at one other k-point lined up the sheet and the film's middle by the potentials at their atoms. The insulator's edges are medians over 6 cells of the glass alone, which PET-MAD quenched and r²SCAN relaxed. They are from PBE0 with 1/ε∞ of exact exchange, in one snapshot of PET-MAD's zero-point and 300 K vibrations. The sheet is cut from the 2H crystal, as r²SCAN+rVV10 relaxes that. Its edges are the free sheet's in HSE06, each moved as spin–orbit coupling moves r²SCAN's. The code is our DFT code, but for the crystal, the spin–orbit shifts and the glass's ε∞, which are VASP's.", "check_against_measurements": {"summary": "This method failed its check, against 20 barriers for holes by photoemission on MoS₂ and WS₂ of one or more layers. A change of insulator was 1.31 eV off (root mean square), where 0.5 was allowed and predicting no change gives 1.28. The values were 1.0 eV off, and the worst, one each of TiO₂ and ZnO, 2.5 eV. Three changes of channel on silica were 0.95 eV off, against 0.57. Six conduction edges by internal photoemission were from 0.4 eV too low to 1.4 eV too high. These figures are from before hydrogen was tethered to the anions in the melt. The channel's gap, which the barrier for electrons subtracts, is unchecked, as are the density, the permittivity and the bonds.", "properties": {}}, "caveats": ["The barriers rest on the dipoles of the film's faces, which the potential and the assumed amount of hydrogen set, and the standard errors leave that out. The potential feels no long-range field, and nothing keeps a film unpolarised. So a stack's barriers are for the film's middle, between faces whose own can differ by 2 eV. An insulator that is grown on a sheet may meet it quite differently, and its screening of the sheet's gap isn't included.", "A stack has a gap if r²SCAN gives it over 0.3 eV at its one k-point. The others are averaged in, and the mean is unsound if they are the majority.", "By our own rule, a cell is partly crystallised if its cations' strongest Bragg peak is over half a perfect crystal's. Glassy ones have 0.15 to 0.4 of it, and some lie between.", "The hybrid's gaps of these glasses can miss those of real films by about 2 eV either way. Silica's is 9.9 eV against a measured 8.9 (Afanas'ev and Stesmans, 2000).", "The quick quench leaves defects in some films, such as molecules of water, or silicon with under four anions."], "this_stack": {"electron_barrier_ev": 1.541, "hole_barrier_ev": 3.728, "r2scan_gap_at_one_k_point_ev": 1.51}, "mean_of_all_stacks": {"electron_barrier_ev": 1.76, "hole_barrier_ev": 3.509, "percent_with_a_gap": 100.0}, "partly_crystallised": false, "strongest_bragg_peak_of_the_cations": 0.273, "closest_pair_across_without_hydrogen": {"atoms": "Te–O", "angstrom": 2.96}, "hydrogens_on_no_anion": 0, "oxygens_with_two_or_more_hydrogens": 0, "quench_ps": 13.8, "structure_from_learned_potential": {"lattice_angstrom": [[12.271, 0.0, 0.0], [-6.135, 10.627, 0.0], [0.0, 0.0, 25.149]], "sites_fractional": [["Mo", 0.1988, 0.672, 0.0657], ["Te", 0.8674, 0.3395, 0.9936], ["Te", 0.8684, 0.3396, 0.1363], ["Mo", 0.366, 0.0064, 0.0659], ["Te", 0.0309, 0.6707, 0.9947], ["Te", 0.0329, 0.6725, 0.1375], ["Mo", 0.2021, 0.1729, 0.0652], ["Te", 0.8664, 0.8395, 0.9945], ["Te", 0.8678, 0.8411, 0.1374], ["Mo", 0.3668, 0.5067, 0.0658], ["Te", 0.035, 0.1729, 0.9942], ["Te", 0.037, 0.1743, 0.1358], ["Mo", 0.535, 0.8405, 0.0663], ["Te", 0.1995, 0.5054, 0.9944], ["Te", 0.1998, 0.5062, 0.1371], ["Mo", 0.5343, 0.3414, 0.0653], ["Te", 0.1998, 0.005, 0.9938], ["Te", 0.1995, 0.006, 0.1373], ["Mo", 0.7012, 0.6734, 0.0666], ["Te", 0.3675, 0.3403, 0.994], ["Te", 0.3674, 0.3402, 0.1369], ["Mo", 0.8677, 0.0074, 0.0656], ["Te", 0.5352, 0.6734, 0.9952], ["Te", 0.5335, 0.6731, 0.1374], ["Mo", 0.701, 0.1735, 0.065], ["Te", 0.3675, 0.8404, 0.9961], ["Te", 0.3664, 0.839, 0.1374], ["Mo", 0.866, 0.5056, 0.0659], ["Te", 0.5332, 0.1732, 0.994], ["Te", 0.5332, 0.1741, 0.1355], ["Mo", 0.0334, 0.8392, 0.0659], ["Te", 0.7006, 0.5076, 0.9943], ["Te", 0.7003, 0.5062, 0.1376], ["Mo", 0.0341, 0.3395, 0.0654], ["Te", 0.7002, 0.0059, 0.9937], ["Te", 0.7019, 0.0082, 0.137], ["O", 0.373, 0.9045, 0.7793], ["O", 0.6662, 0.9283, 0.7746], ["Hf", 0.9172, 0.3088, 0.8074], ["O", 0.7952, 0.235, 0.3337], ["Al", 0.8129, 0.1063, 0.6228], ["Al", 0.4473, 0.8986, 0.3055], ["O", 0.016, 0.0079, 0.3349], ["O", 0.3215, 0.1404, 0.349], ["Hf", 0.2694, 0.6678, 0.3636], ["Hf", 0.3097, 0.7236, 0.7443], ["O", 0.904, 0.1118, 0.2449], ["Hf", 0.5991, 0.961, 0.5486], ["Al", 0.0889, 0.9559, 0.7852], ["O", 0.5819, 0.43, 0.8146], ["O", 0.5271, 0.3375, 0.4065], ["O", 0.2806, 0.689, 0.6331], ["O", 0.806, 0.6258, 0.7443], ["Hf", 0.6308, 0.3412, 0.5739], ["O", 0.747, 0.4235, 0.3664], ["O", 0.7303, 0.5625, 0.4515], ["O", 0.4743, 0.7444, 0.7048], ["O", 0.1781, 0.7512, 0.7018], ["Al", 0.0503, 0.093, 0.5845], ["Al", 0.2381, 0.061, 0.6715], ["O", 0.6389, 0.6832, 0.6341], ["O", 0.3879, 0.4669, 0.8746], ["O", 0.7447, 0.1782, 0.8299], ["Al", 0.4477, 0.1297, 0.3188], ["O", 0.7244, 0.8155, 0.3654], ["O", 0.139, 0.4456, 0.6117], ["O", 0.7955, 0.3612, 0.7641], ["O", 0.0638, 0.3011, 0.4077], ["O", 0.2115, 0.5423, 0.7208], ["Hf", 0.8466, 0.2052, 0.4058], ["O", 0.5059, 0.9597, 0.8676], ["O", 0.2015, 0.3196, 0.6933], ["O", 0.9179, 0.6979, 0.5454], ["O", 0.1334, 0.4156, 0.499], ["O", 0.1445, 0.2463, 0.3181], ["O", 0.9595, 0.5603, 0.7097], ["O", 0.8262, 0.0493, 0.4419], ["Al", 0.478, 0.4869, 0.8184], ["O", 0.6936, 0.1264, 0.5884], ["Al", 0.8629, 0.9516, 0.3834], ["Al", 0.2353, 0.4682, 0.5565], ["O", 0.7601, 0.164, 0.6792], ["O", 0.3153, 0.5272, 0.3632], ["Al", 0.0379, 0.1665, 0.8169], ["O", 0.9579, 0.2032, 0.8683], ["O", 0.5572, 0.3279, 0.4984], ["O", 0.0415, 0.7744, 0.4481], ["O", 0.9201, 0.1183, 0.7674], ["Hf", 0.9959, 0.7391, 0.7156], ["O", 0.0667, 0.692, 0.6098], ["O", 0.1792, 0.1505, 0.4208], ["O", 0.3746, 0.444, 0.7622], ["Al", 0.5663, 0.7582, 0.7661], ["O", 0.405, 0.5159, 0.6318], ["O", 0.5823, 0.4944, 0.6905], ["O", 0.1974, 0.1321, 0.6153], ["O", 0.5394, 0.5668, 0.5342], ["Al", 0.9223, 0.5498, 0.5609], ["O", 0.3617, 0.6694, 0.9073], ["O", 0.5716, 0.5378, 0.3415], ["O", 0.9648, 0.9269, 0.5866], ["Hf", 0.8238, 0.3548, 0.6854], ["Hf", 0.7194, 0.3645, 0.4468], ["Hf", 0.5957, 0.0344, 0.8016], ["O", 0.4598, 0.3527, 0.6007], ["O", 0.6534, 0.2964, 0.6508], ["O", 0.3171, 0.8118, 0.4264], ["O", 0.4744, 0.1418, 0.585], ["Hf", 0.1682, 0.7484, 0.4774], ["O", 0.1867, 0.7764, 0.8931], ["O", 0.0497, 0.5801, 0.516], ["O", 0.3569, 0.9989, 0.6687], ["Hf", 0.401, 0.3779, 0.6883], ["O", 0.1988, 0.6676, 0.8084], ["O", 0.6943, 0.5141, 0.5922], ["O", 0.898, 0.3749, 0.4403], ["O", 0.7847, 0.9599, 0.6543], ["O", 0.3674, 0.2075, 0.6937], ["Hf", 0.0502, 0.6584, 0.8465], ["Al", 0.6023, 0.4162, 0.3477], ["O", 0.0538, 0.7935, 0.7932], ["Al", 0.1657, 0.3895, 0.3516], ["Al", 0.2178, 0.4148, 0.7503], ["O", 0.4923, 0.0293, 0.3542], ["O", 0.3097, 0.1484, 0.5175], ["Hf", 0.2594, 0.8399, 0.6225], ["O", 0.2225, 0.013, 0.7434], ["O", 0.6777, 0.1827, 0.4319], ["O", 0.2895, 0.7751, 0.3031], ["O", 0.5233, 0.6357, 0.443], ["O", 0.7058, 0.2191, 0.2465], ["Hf", 0.5523, 0.6813, 0.3667], ["Al", 0.9925, 0.7973, 0.6039], ["O", 0.5857, 0.6548, 0.8156], ["O", 0.7909, 0.4171, 0.5243], ["Al", 0.3181, 0.2431, 0.5716], ["Al", 0.7151, 0.6495, 0.6925], ["Al", 0.5574, 0.5265, 0.6027], ["Al", 0.9892, 0.1191, 0.3001], ["Al", 0.7476, 0.3384, 0.305], ["Hf", 0.348, 0.7914, 0.8617], ["O", 0.7923, 0.0038, 0.5553], ["O", 0.5162, 0.0333, 0.5067], ["O", 0.858, 0.0781, 0.3448], ["O", 0.125, 0.8992, 0.6474], ["Al", 0.0815, 0.3154, 0.6548], ["Al", 0.0475, 0.4745, 0.4663], ["Hf", 0.7488, 0.0914, 0.2785], ["O", 0.5812, 0.7898, 0.5696], ["O", 0.3744, 0.0446, 0.4487], ["O", 0.5434, 0.8528, 0.4781], ["Hf", 0.4481, 0.6943, 0.6281], ["O", 0.5897, 0.9391, 0.2729], ["O", 0.8757, 0.4644, 0.2739], ["O", 0.0959, 0.0682, 0.8277], ["O", 0.1095, 0.3297, 0.7992], ["Hf", 0.362, 0.197, 0.4366], ["O", 0.539, 0.1045, 0.7359], ["Al", 0.1705, 0.1256, 0.3526], ["Hf", 0.5608, 0.1055, 0.6498], ["O", 0.9665, 0.9112, 0.7371], ["Hf", 0.8275, 0.9532, 0.7314], ["O", 0.9133, 0.455, 0.6173], ["O", 0.5705, 0.2867, 0.3042], ["Hf", 0.8708, 0.7352, 0.4727], ["O", 0.1138, 0.4878, 0.3228], ["O", 0.7797, 0.8109, 0.515], ["O", 0.2627, 0.8861, 0.5421], ["O", 0.993, 0.3613, 0.6952], ["Al", 0.506, 0.6965, 0.5071], ["O", 0.137, 0.6003, 0.4239], ["O", 0.4696, 0.7917, 0.3596], ["O", 0.4112, 0.0225, 0.265], ["O", 0.8619, 0.599, 0.8534], ["Hf", 0.7692, 0.8342, 0.5944], ["Al", 0.386, 0.0529, 0.5257], ["O", 0.028, 0.1128, 0.5151], ["Hf", 0.7562, 0.4906, 0.7978], ["O", 0.9838, 0.1737, 0.6206], ["O", 0.3569, 0.6228, 0.5421], ["O", 0.3491, 0.3595, 0.4585], ["O", 0.9196, 0.9081, 0.4397], ["O", 0.6998, 0.7644, 0.7315], ["O", 0.9781, 0.4649, 0.8439], ["O", 0.2364, 0.3215, 0.5517], ["Hf", 0.4879, 0.9644, 0.4309], ["Hf", 0.1557, 0.2691, 0.4729], ["O", 0.4304, 0.7329, 0.8026], ["Hf", 0.5391, 0.4824, 0.467], ["Al", 0.3706, 0.0202, 0.7404], ["O", 0.4774, 0.9141, 0.6124], ["Al", 0.8718, 0.9819, 0.4935], ["Hf", 0.0925, 0.5592, 0.6602], ["O", 0.8694, 0.7366, 0.6539], ["H", 0.8868, 0.4508, 0.2371], ["H", 0.3417, 0.9913, 0.2406], ["H", 0.0348, 0.4768, 0.3086], ["H", 0.6347, 0.1971, 0.2234], ["H", 0.305, 0.3952, 0.8773], ["H", 0.8793, 0.1385, 0.8827], ["H", 0.671, 0.6715, 0.8122], ["H", 0.3764, 0.6034, 0.8933]]}, "structure_after_r2scan": {"lattice_angstrom": [[12.271, 0.0, 0.0], [-6.135, 10.627, 0.0], [0.0, 0.0, 25.149]], "sites_fractional": [["Mo", 0.2091, 0.6589, 0.0654], ["Te", 0.8764, 0.3282, 0.9938], ["Te", 0.8783, 0.3283, 0.1369], ["Mo", 0.3722, 0.9942, 0.0659], ["Te", 0.0383, 0.6579, 0.9956], ["Te", 0.0416, 0.6602, 0.1365], ["Mo", 0.2123, 0.1599, 0.0655], ["Te", 0.876, 0.8287, 0.9946], ["Te", 0.877, 0.8291, 0.1382], ["Mo", 0.3734, 0.4946, 0.0655], ["Te", 0.0438, 0.1606, 0.995], ["Te", 0.0469, 0.1625, 0.1364], ["Mo", 0.5451, 0.8314, 0.0663], ["Te", 0.2071, 0.4927, 0.9932], ["Te", 0.209, 0.4947, 0.138], ["Mo", 0.5442, 0.3335, 0.0653], ["Te", 0.2086, 0.9938, 0.9929], ["Te", 0.2089, 0.9946, 0.1384], ["Mo", 0.7118, 0.6609, 0.0667], ["Te", 0.3758, 0.3286, 0.994], ["Te", 0.3762, 0.3293, 0.1371], ["Mo", 0.8751, 0.9947, 0.0666], ["Te", 0.5451, 0.6627, 0.9954], ["Te", 0.5425, 0.6616, 0.1369], ["Mo", 0.7117, 0.1613, 0.0654], ["Te", 0.3769, 0.8305, 0.9964], ["Te", 0.375, 0.8275, 0.1372], ["Mo", 0.8711, 0.4917, 0.0662], ["Te", 0.5428, 0.1628, 0.9946], ["Te", 0.5419, 0.1635, 0.1341], ["Mo", 0.0435, 0.8302, 0.066], ["Te", 0.7096, 0.4965, 0.9931], ["Te", 0.7086, 0.4944, 0.1389], ["Mo", 0.0444, 0.3295, 0.0658], ["Te", 0.7108, 0.9954, 0.9936], ["Te", 0.71, 0.9969, 0.1382], ["O", 0.3724, 0.9109, 0.7782], ["O", 0.666, 0.9309, 0.774], ["Hf", 0.9119, 0.3134, 0.7997], ["O", 0.79, 0.2353, 0.3336], ["Al", 0.8096, 0.1058, 0.621], ["Al", 0.443, 0.9079, 0.3049], ["O", 0.0118, 0.0117, 0.3353], ["O", 0.3186, 0.146, 0.3487], ["Hf", 0.2659, 0.674, 0.364], ["Hf", 0.3072, 0.7275, 0.7477], ["O", 0.9036, 0.1179, 0.2444], ["Hf", 0.5949, 0.9597, 0.5482], ["Al", 0.0872, 0.9632, 0.7843], ["O", 0.5967, 0.4393, 0.8163], ["O", 0.5273, 0.3269, 0.4069], ["O", 0.2774, 0.6891, 0.6319], ["O", 0.8092, 0.6289, 0.746], ["Hf", 0.6248, 0.3437, 0.5728], ["O", 0.7459, 0.4235, 0.3668], ["O", 0.7307, 0.5615, 0.4512], ["O", 0.4705, 0.7445, 0.7059], ["O", 0.1773, 0.7519, 0.702], ["Al", 0.0471, 0.0932, 0.5845], ["Al", 0.2354, 0.0631, 0.671], ["O", 0.6349, 0.6818, 0.6344], ["O", 0.3945, 0.4675, 0.8742], ["O", 0.7417, 0.1806, 0.8242], ["Al", 0.445, 0.1364, 0.3183], ["O", 0.7181, 0.8176, 0.3655], ["O", 0.1359, 0.4429, 0.6141], ["O", 0.7843, 0.3593, 0.7592], ["O", 0.0669, 0.3124, 0.4089], ["O", 0.2125, 0.5458, 0.7219], ["Hf", 0.8419, 0.2056, 0.4055], ["O", 0.5063, 0.9612, 0.8674], ["O", 0.2007, 0.3216, 0.6946], ["O", 0.915, 0.6977, 0.5455], ["O", 0.1291, 0.4148, 0.5014], ["O", 0.1414, 0.2506, 0.3195], ["O", 0.958, 0.5629, 0.7083], ["O", 0.8278, 0.0516, 0.4411], ["Al", 0.4852, 0.4878, 0.8183], ["O", 0.6896, 0.1257, 0.5867], ["Al", 0.8597, 0.954, 0.3829], ["Al", 0.2328, 0.468, 0.5585], ["O", 0.758, 0.1651, 0.677], ["O", 0.3191, 0.538, 0.3614], ["Al", 0.0333, 0.174, 0.8167], ["O", 0.9512, 0.2146, 0.8653], ["O", 0.5521, 0.3338, 0.498], ["O", 0.0383, 0.7743, 0.4482], ["O", 0.919, 0.1242, 0.765], ["Hf", 0.9942, 0.7422, 0.7155], ["O", 0.0648, 0.6936, 0.6097], ["O", 0.1731, 0.1495, 0.4213], ["O", 0.377, 0.4449, 0.763], ["Al", 0.5661, 0.7607, 0.766], ["O", 0.402, 0.5173, 0.6308], ["O", 0.5809, 0.4954, 0.6933], ["O", 0.195, 0.1334, 0.615], ["O", 0.5366, 0.566, 0.5302], ["Al", 0.9195, 0.5491, 0.5606], ["O", 0.3671, 0.666, 0.9082], ["O", 0.5626, 0.5314, 0.36], ["O", 0.963, 0.9273, 0.5867], ["Hf", 0.819, 0.3563, 0.6829], ["Hf", 0.7144, 0.3629, 0.4473], ["Hf", 0.5905, 0.0333, 0.8005], ["O", 0.4569, 0.3552, 0.601], ["O", 0.6497, 0.2961, 0.6482], ["O", 0.3093, 0.814, 0.4275], ["O", 0.4689, 0.143, 0.5835], ["Hf", 0.1625, 0.7468, 0.4788], ["O", 0.1911, 0.7857, 0.8947], ["O", 0.0442, 0.5776, 0.5154], ["O", 0.353, 0.0002, 0.6676], ["Hf", 0.4017, 0.3799, 0.688], ["O", 0.2001, 0.67, 0.8121], ["O", 0.6898, 0.5163, 0.5919], ["O", 0.8936, 0.374, 0.441], ["O", 0.7793, 0.9594, 0.6534], ["O", 0.3683, 0.2089, 0.6927], ["Hf", 0.0524, 0.6737, 0.8481], ["Al", 0.6009, 0.4148, 0.3501], ["O", 0.058, 0.8019, 0.7922], ["Al", 0.1671, 0.3965, 0.3518], ["Al", 0.2215, 0.4194, 0.7513], ["O", 0.4856, 0.0346, 0.3547], ["O", 0.3049, 0.1489, 0.5169], ["Hf", 0.2563, 0.8398, 0.6229], ["O", 0.2207, 0.0179, 0.7427], ["O", 0.6741, 0.1797, 0.4324], ["O", 0.2875, 0.7813, 0.3041], ["O", 0.5184, 0.6429, 0.4431], ["O", 0.7042, 0.225, 0.2463], ["Hf", 0.5444, 0.6872, 0.3679], ["Al", 0.9907, 0.7976, 0.6037], ["O", 0.5855, 0.6567, 0.8141], ["O", 0.7858, 0.4155, 0.525], ["Al", 0.3169, 0.2435, 0.5714], ["Al", 0.7135, 0.649, 0.6939], ["Al", 0.5527, 0.5292, 0.5991], ["Al", 0.9863, 0.123, 0.2999], ["Al", 0.7475, 0.3415, 0.3043], ["Hf", 0.3508, 0.7912, 0.8665], ["O", 0.7907, 0.0042, 0.5549], ["O", 0.509, 0.0292, 0.5067], ["O", 0.8529, 0.0796, 0.3438], ["O", 0.1213, 0.8993, 0.6481], ["Al", 0.0764, 0.3135, 0.6579], ["Al", 0.0452, 0.4719, 0.4659], ["Hf", 0.7467, 0.0954, 0.2764], ["O", 0.579, 0.7892, 0.5698], ["O", 0.3705, 0.0452, 0.4488], ["O", 0.5402, 0.8524, 0.4784], ["Hf", 0.4459, 0.6966, 0.629], ["O", 0.5866, 0.9431, 0.2752], ["O", 0.8809, 0.4691, 0.2768], ["O", 0.0904, 0.0742, 0.8264], ["O", 0.1068, 0.3368, 0.7983], ["Hf", 0.357, 0.1958, 0.4365], ["O", 0.538, 0.106, 0.7331], ["Al", 0.1664, 0.1283, 0.3529], ["Hf", 0.5572, 0.1063, 0.6485], ["O", 0.9644, 0.915, 0.7361], ["Hf", 0.8247, 0.9566, 0.7307], ["O", 0.9146, 0.4564, 0.6164], ["O", 0.5691, 0.2932, 0.3031], ["Hf", 0.8676, 0.7346, 0.4725], ["O", 0.1136, 0.4938, 0.3236], ["O", 0.7787, 0.8117, 0.5155], ["O", 0.2576, 0.8861, 0.5423], ["O", 0.9879, 0.3607, 0.6986], ["Al", 0.5019, 0.6954, 0.5081], ["O", 0.1357, 0.6, 0.425], ["O", 0.4664, 0.8017, 0.3639], ["O", 0.4072, 0.0267, 0.2655], ["O", 0.8695, 0.6244, 0.8566], ["Hf", 0.7672, 0.8327, 0.5952], ["Al", 0.3805, 0.0518, 0.525], ["O", 0.026, 0.1132, 0.5154], ["Hf", 0.7727, 0.4988, 0.8026], ["O", 0.9811, 0.1736, 0.6215], ["O", 0.3532, 0.6226, 0.5427], ["O", 0.3465, 0.3609, 0.4552], ["O", 0.9147, 0.9063, 0.4389], ["O", 0.7, 0.7676, 0.7306], ["O", 0.9529, 0.4749, 0.8318], ["O", 0.2381, 0.3242, 0.5507], ["Hf", 0.4824, 0.9629, 0.4303], ["Hf", 0.1545, 0.271, 0.4734], ["O", 0.4333, 0.741, 0.8038], ["Hf", 0.5367, 0.4868, 0.4592], ["Al", 0.37, 0.0267, 0.7392], ["O", 0.4737, 0.9135, 0.6123], ["Al", 0.8699, 0.9818, 0.4934], ["Hf", 0.0924, 0.5609, 0.6614], ["O", 0.8656, 0.7375, 0.6535], ["H", 0.8973, 0.4681, 0.2395], ["H", 0.3451, 0.0008, 0.2378], ["H", 0.0342, 0.4826, 0.3095], ["H", 0.6374, 0.2073, 0.221], ["H", 0.3182, 0.3906, 0.8817], ["H", 0.8716, 0.1532, 0.8804], ["H", 0.672, 0.6755, 0.8129], ["H", 0.38, 0.5988, 0.8938]]}, "definitions": "The barrier for holes is the channel's valence edge less the insulator's, and that for electrons is the insulator's conduction edge less the channel's. By our own rule, the glass's valence edge passes over one filled level for every 20 anions, which in oxides usually puts it 0.2 to 0.7 eV under the highest, and with nitrogen can put it further. Its conduction edge passes over up to as many empty levels that are spread over fewer than ten atoms.", "run_times": ["r²SCAN and HSE06 on the channel in our DFT code, 2 runs (3 to 12 atoms): 17 to 235 s each on 16 vCPUs (AMD EPYC, Intel Xeon).", "melt, quench and vibrations of the glass with PET-MAD, 6 runs (110 atoms): 1,183 to 3,055 s each on 4 vCPUs (AMD EPYC, Intel Xeon).", "r²SCAN relaxation of the glass in our DFT code, 6 runs (110 atoms): 103 to 421 s each on 16 vCPUs (AMD EPYC, Intel Xeon).", "levels of the glass in our DFT code, once with HSE06 and twice with dielectric-dependent PBE0, 6 runs (110 atoms): 289 to 497 s each on 16 vCPUs (AMD EPYC).", "melt and quench of the film with PET-MAD, 16 runs (166 atoms): 999 to 2,696 s each on 4 vCPUs (AMD EPYC, Intel Xeon).", "relaxation of the sheet on the film with PET-MAD and D3, 16 runs (202 atoms): 389 to 1,817 s each on 4 vCPUs (AMD EPYC, Intel Xeon).", "r²SCAN+rVV10 relaxation of the stack in our DFT code, 16 runs (202 atoms): 135 to 577 s each on 16 vCPUs (AMD EPYC, Intel Xeon)."]}